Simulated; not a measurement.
{"formula": "Hf3ZrMn8", "space_group": "R3m", "property": "relaxed structure and formation energy", "method": {"name": "r²SCAN", "program": "dft", "known_error": "On magnetic metals in our tests, it missed measured formation enthalpies by 0.08 eV per atom and volumes by 2% on average. Its competing phases and elements may have used any of our builds. Put on one zero, their energies agreed within 0.13 meV per atom in nine of ten, but about one magnetic run in fifty ended in another state."}, "notes": ["A learned potential took the relaxation's first steps, and DFT finished it. No distortion of lower symmetry was looked for, except any that an order of spins or orbitals brings, so the crystal may be unstable against one.", "The values with spin–orbit coupling rest on a further run, with no atom moved and the spins started along c. All the others leave it out.", "The hull is built from a list of measured and predicted phases of these elements, in the same method. Most of those were relaxed by a learned potential and then loosely by DFT, which in a few left the potential's cell as it was.", "In our tests the cohesive energies of 22 transition metals missed by 0.4 eV per atom on average, and a compound carries its elements' errors in proportion.", "The states at the Fermi level are averaged over about 0.1 eV.", "A label such as Hf1 counts that element's sites, in the structure's order.", "The formation energy is relative to hcp Hf, ω-Zr (lower in r²SCAN than its usual form) and antiferromagnetic δ-Mn (lower in r²SCAN than its usual form).", "Our list of phases has no other structure of this formula, so none was compared.", "A non-collinear magnetic order, of which none was calculated, may be lower.", "r²SCAN can give a metal moments that are too large, or that the real one lacks, and can choose the wrong order.", "r²SCAN's large moments on Mn made several metals' volumes over 5% too large in our tests."], "caution": "Some of these results are doubtful; see the notes after them.", "values": {"formation_energy_eV_per_atom": -0.149, "energy_above_hull_meV_per_atom": 37, "cohesive_energy_eV_per_atom": 4.37, "band_gap_eV": 0.0, "states_at_fermi_level_per_eV_per_atom": 0.61, "unenhanced_sommerfeld_coefficient_mJ_per_K2_per_mol_of_atoms": 1.44, "density_g_per_cm3": 9.26, "volume_Å3_per_atom": 15.94, "magnetic_order": "ferrimagnetic", "kind_of_order_is_decided_in_this_method": false, "net_moment_μB_per_formula_unit": 0.56, "formation_energy_with_spin_orbit_eV_per_atom": -0.152, "band_gap_with_spin_orbit_eV": 0.0, "states_at_fermi_level_with_spin_orbit_per_eV_per_atom": 0.63, "dimensions_of_bonding": 3, "is_polar": true, "nearest_neighbours_Å": {"Mn–Mn": 2.56, "Hf–Mn": 3.0, "Zr–Mn": 3.01}, "neighbours": {"Hf1": "12 Mn (6 at 3.00, 3 at 3.02 and 3 at 3.04 Å), 1 Hf at 3.10 Å and 3 Zr at 3.16 Å", "Hf2": "12 Mn (6 at 3.00, 3 at 3.01 and 3 at 3.02 Å) and 4 Hf (1 at 3.10 and 3 at 3.15 Å)", "Hf3": "12 Mn (9 at 3.00 and 3 at 3.01 Å), 1 Zr at 3.11 Å and 3 Hf at 3.15 Å", "Zr": "12 Mn (6 at 3.01, 3 at 3.02 and 3 at 3.03 Å) and 4 Hf (1 at 3.11 and 3 at 3.16 Å)", "Mn1": "6 Mn at 2.57 Å, 3 Hf at 3.02 Å and 3 Zr at 3.02 Å [icosahedron]", "Mn2": "6 Mn at 2.56 Å and 6 Hf (3 at 3.01 and 3 at 3.02 Å) [icosahedron]", "Mn3": "6 Mn (1 at 2.56 and 5 at 2.57 Å), 5 Hf at 3.00 Å and 1 Zr at 3.03 Å [icosahedron]", "Mn4": "6 Mn (1 at 2.56 and 5 at 2.57 Å), 4 Hf (2 at 3.00, 1 at 3.01 and 1 at 3.04 Å) and 2 Zr at 3.01 Å [icosahedron]"}, "lowest_mixture_of_other_formulas": [{"formula": "HfMn2", "space_group": "P6_3/mmc", "share_of_atoms": 0.75, "formation_energy_eV_per_atom": -0.192, "structure_is_from": "the Materials Project"}, {"formula": "ZrMn2", "space_group": "P6_3/mmc", "share_of_atoms": 0.25, "formation_energy_eV_per_atom": -0.171, "structure_is_from": "the Materials Project"}], "energy_above_that_mixture_meV_per_atom": 37}, "structure": {"cell": {"a": 5.139, "c": 25.083}, "sites": [["Hf", "3a", 0, 0, 0], ["Hf", "3a", 0, 0, 0.1234], ["Hf", "3a", 0, 0, 0.4993], ["Zr", "3a", 0, 0, 0.6233], ["Mn", "3a", 0, 0, 0.3117], ["Mn", "3a", 0, 0, 0.8115], ["Mn", "9b", 0.1664, 0.8336, 0.3952], ["Mn", "9b", 0.1667, 0.8333, 0.8944]], "relaxed_in": "r²SCAN", "before_relaxation": {"source": "a calculated one from the Alexandria database", "space_group": "R3m", "cell": {"a": 4.942, "c": 24.209}, "sites": [["Hf", "3a", 0, 0, 0], ["Hf", "3a", 0, 0, 0.1249], ["Hf", "3a", 0, 0, 0.4997], ["Zr", "3a", 0, 0, 0.625], ["Mn", "3a", 0, 0, 0.3125], ["Mn", "3a", 0, 0, 0.8124], ["Mn", "9b", 0.1662, 0.8338, 0.3962], ["Mn", "9b", 0.1669, 0.8331, 0.8952]]}}, "notes_on_the_results": {"notes": ["The relaxed crystal is itself among the listed phases, one from Alexandria.", "The magnetic order is undecided, since the lowest states are too close to rank with confidence.", "In its magnetic order, a distortion strains the crystal by up to 1.0% and shifts atoms by up to 0.08 Å, which is averaged out in the structure that is given."]}, "run_times": {"relaxation_and_ground_state": ["The learned potential PET-OMat, first guess at the structure, which DFT may not use (12 atoms): 6 s on 4 vCPUs (Intel Xeon).", "r²SCAN single point, 2 runs (12 atoms, spin-polarised): 93 s (256 k-points, light settings) and 5.7 min (64 k-points) on 4 vCPUs (AMD EPYC).", "r²SCAN relaxation, 11 runs (spin-polarised): from 22 s (12 atoms, 196 k-points, 4 steps) to 1.9 min (12 atoms, 196 k-points, 6 steps) on 16 vCPUs (AMD EPYC), summing to 13 min.", "r²SCAN single point, 17 runs (12 atoms, 256 k-points, light settings): from 22 s to 47 s (spin-polarised) on 4 vCPUs (AMD EPYC), summing to 11 min.", "r²SCAN single point, 57 runs (spin-polarised): from 15 s (12 atoms, 256 k-points, light settings) to 1.9 min (12 atoms, 500 k-points) on 16 vCPUs, summing to 34 min.", "r²SCAN single point with band energies, 2 runs (12 atoms, 500 k-points, bands at 311 k-points, spin-polarised): 2.5 to 2.6 min each on 16 vCPUs (AMD EPYC).", "r²SCAN single point with density of states (12 atoms, 108 k-points, 864-point k-mesh for the density of states, spin-polarised): 64 s on 16 vCPUs (AMD EPYC).", "r²SCAN+SOC single point with density of states (12 atoms, 108 k-points, 864-point k-mesh for the density of states): 6.4 min on 16 vCPUs (AMD EPYC).", "Together these used 17 vCPU-hours."]}}